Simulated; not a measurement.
{"formula": "TlAg3TiSe4", "space_group": "P-43m", "property": "orbital make-up of the electronic states", "method": {"name": "r²SCAN+rVV10, with Löwdin's projections of the states", "program": "our DFT code", "known_error": "In our tests on 61 crystals, our DFT code and VASP agreed within 0.05 eV on a centre and 1 point on a share nine times in ten, but another choice of orbitals often changes a share by 10 to 60% of itself, and typically moves a centre by 0.1 eV, or by 0.3 for an early metal's d and 0.7 for a metal's p."}, "notes": ["Our DFT code projects the states on free atoms' orbitals, made orthogonal by Löwdin's method, and our own script averages over energy, so counts and shares are approximate.", "A shell's centre is the mean energy of the middle 80% of its filled states, over all its element's atoms, and its marks are the means around their 10% and 90% points. Its count includes its share of the bonds, so a formally empty shell has one too.", "Energies are from the valence-band top, and states are counted down to −12 eV, or −17 for Tl 6s, Tl 6p, Ti 3d and Se 4p. A shell may have gaps between its marks, so its centre is a mean and needn't be a level. Weight in a distant band can pull a mark far out, and the centre too.", "The shares of the highest filled and the lowest empty state are means over any states that are degenerate with them. Those within 0.3 eV can differ, since a flatter band nearby can outweigh that state.", "The rest of the states lies in shells that aren't named, such as most elements' outer s, or in no orbital, as between the atoms. Most metals' empty p shells aren't projected on, so their neighbours' counts and shares take in part of that weight.", "These states are calculated without spin–orbit coupling, which would split Se 4p and Tl 6p.", "The remaining notes are on the crystal's structure and ground state.", "r²SCAN+rVV10 puts Cu's and Ag's filled d levels too high, so such a compound's gap is typically 0.6 to 1.1 eV too narrow, and can close."], "values": {"filled_shells": {"Tl 6s": {"electrons_per_atom": 1.9, "centre_eV": -4.64, "lower_mark_eV": -6.0, "upper_mark_eV": -1.1}, "Tl 6p": {"electrons_per_atom": 0.9, "centre_eV": null, "lower_mark_eV": null, "upper_mark_eV": -1.5}, "Ag 4d": {"electrons_per_atom": 9.8, "centre_eV": -3.64, "lower_mark_eV": -4.6, "upper_mark_eV": -1.9}, "Ti 3d": {"electrons_per_atom": 2.8, "centre_eV": -2.32, "lower_mark_eV": -6.2, "upper_mark_eV": -0.9}, "Se 4p": {"electrons_per_atom": 4.7, "centre_eV": -2.8, "lower_mark_eV": -4.8, "upper_mark_eV": -0.6}}, "shares_within_0.3_eV_of_the_valence_band_top_percent": {"Se 4p": 71, "Ag 4d": 25, "Tl 6p": 1, "the rest": 3}, "shares_within_0.3_eV_of_the_conduction_band_bottom_percent": {"Ti 3d": 64, "Tl 6p": 14, "Se 4p": 7, "Ag 4d": 3, "the rest": 11}, "shares_of_the_highest_filled_state_percent": {"Se 4p": 72, "Ag 4d": 26, "the rest": 2}, "shares_of_the_lowest_empty_state_percent": {"Ti 3d": 59, "Tl 6p": 18, "Se 4p": 4, "Ag 4d": 3, "the rest": 15}}, "structure": {"cell": {"a": 6.325}, "sites": [["Tl", "1a", 0, 0, 0], ["Ag", "3c", 0, 0.5, 0.5], ["Ti", "1b", 0.5, 0.5, 0.5], ["Se", "4e", 0.2787, 0.2787, 0.2787]], "relaxed_in": "r²SCAN+rVV10", "starting_structure": "a calculated one, made by putting other elements into a structure from the Materials Project or the Crystallography Open Database and relaxing it with the learned potential PET-OMat"}, "ground_state": {"method": "r²SCAN+rVV10", "program": "our DFT code", "energy_above_hull_meV_per_atom": 48, "magnetic_order": "none"}, "notes_on_the_results": {"notes": ["Part of Tl 6p lies far down, among the s bands, which pull its lower mark down to −13.0 eV, and can pull its centre too, which comes out at −4.60 eV, so neither is given as a value."]}, "run_times": {"this_property": ["Our DFT code, r²SCAN+rVV10 single point with density of states (9 atoms, 4×4×4 k-mesh, 9×9×9 k-mesh for the density of states): 48 s on 16 vCPUs (Intel Xeon)."]}}